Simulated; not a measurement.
{"formula": "BaIrIn2", "space_group": "Cmcm", "property": "surface energy and work function", "of": {"face": "(0 0 1)", "termination": "In, with BaIr at 1.56 Å beneath it as cut"}, "method": {"name": "r²SCAN on a slab", "program": "dft", "known_error": "In our r²SCAN tests, work functions were 0.2 eV too low on average and up to 0.7 (37 faces of 16 crystals), and five elements' mean surface energies within 21% of measurement; compounds' are untested."}, "notes": ["The surface stress is rough: in our test on one face of a metal, it went from 0.8 to 1.9 N/m with the mesh and the thickness.", "The cut breaks 15.3 Ba–In (3.59 Å), 7.7 In–In (3.09 Å) and 7.7 Ir–In (2.80 Å) bonds per nm², for the two new faces together.", "The slab is bare and stoichiometric. A learned potential (PET-OMat) chose its cut and starting positions, from which r²SCAN relaxed it. A reconstruction may have been missed, and no other thickness was tried.", "The values leave out spin–orbit coupling."], "values": {"surface_energy_J_per_m2": 0.81, "work_function_eV": 3.61, "tensile_surface_stress_averaged_over_directions_N_per_m": 0.6, "outer_atoms_move_out_from_slab_middle_A": {"In": -0.11}}, "structure": {"cell": {"a": 4.476, "b": 11.678, "c": 8.054}, "sites": [["Ba", "4c", 0, 0.0513, 0.25], ["Ir", "4c", 0, 0.7816, 0.25], ["In", "8f", 0, 0.3327, 0.0559]], "relaxed_in": "r²SCAN", "starting_structure": "a measured one from the Crystallography Open Database", "slab": {"atoms": 16, "thickness_A": 16.1, "surface_cell": {"a": 4.48, "b": 6.25, "gamma": 69.0}}}, "ground_state": {"method": "r²SCAN", "program": "dft", "energy_above_hull_meV_per_atom": 0, "magnetic_order": "none"}, "run_times": {"this_property": ["The learned potential PET-OMat, first guess at the structure, which DFT may not use (8 atoms): 8 s on 4 vCPUs (Intel Xeon).", "The learned potential PET-OMat, screening and relaxations of candidate slabs, 3 runs (at most 112 atoms): from 26 s (1 face) to 2.5 min (13 faces) on 16 vCPUs (AMD EPYC), summing to 3.6 min.", "r²SCAN relaxation in a fixed cell, 3 runs (cell with vacuum): from 45 s (24 atoms, 45 k-points, 6 steps) to 78 s (40 atoms, 20 k-points, 7 steps) on 16 vCPUs, summing to 3.0 min.", "r²SCAN single point, 6 runs: from 20 s (8 atoms, 1,092 k-points) to 59 s (8 atoms, 1,015 k-points) on 16 vCPUs (AMD EPYC), summing to 3.5 min.", "Together these used 2.7 vCPU-hours.", "These runs were for 3 cuts of its faces together."]}}